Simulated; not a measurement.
{"formula": "ScRuRhGa", "space_group": "F-43m", "property": "Mössbauer parameters", "of": {"nucleus": "99Ru"}, "method": {"name": "r²SCAN", "program": "dft", "known_error": "In our tests its isomer shifts missed 11 measured ones by 0.06 mm/s on average, of a range of 1.9."}, "notes": ["The parameters are for atoms at rest. Velocities are for the γ ray of 89.4 keV.", "The isomer shift is against Ru metal, from the density at the nucleus by a straight line that is fitted to the measured shifts of 11 sites. Four of those are complex ions, which we calculated in salts of our own choice."], "caution": "The crystal's structure or ground state is in some doubt; see the notes after the results.", "values": {"sites": {"Ru": {"isomer_shift_mm_per_s": -0.52, "quadrupole_coupling_mm_per_s": 0}}}, "structure": {"cell": {"a": 6.186}, "sites": [["Sc", "4a", 0, 0, 0], ["Ru", "4c", 0.25, 0.25, 0.25], ["Rh", "4d", 0.75, 0.75, 0.75], ["Ga", "4b", 0.5, 0.5, 0.5]], "relaxed_in": "r²SCAN", "starting_structure": "a calculated one from the Alexandria database"}, "ground_state": {"method": "r²SCAN", "program": "dft", "energy_above_hull_meV_per_atom": 25, "magnetic_order": "none"}, "notes_on_the_results": {"notes": ["By Löwdin's projections, Ru's d orbitals hold 7.60 electrons. These counts move charge from anions to cations, so they compare only between sites with like neighbours, and to about 0.03 electron.", "The remaining notes are on the crystal's structure and ground state.", "The crystal lies 25 meV per atom above another structure of this formula, one from Alexandria in space group Pmmm."]}, "run_times": {"this_property": ["r²SCAN single point with electric field gradients, 2 runs (4 atoms): 18 s (19×19×19 k-mesh) and 35 s (26×26×26 k-mesh) on 4 vCPUs (AMD EPYC).", "r²SCAN single point (4 atoms, 15×15×15 k-mesh): 15 s on 4 vCPUs (AMD EPYC).", "Together these used 4.5 vCPU-minutes."]}}